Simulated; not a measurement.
{"formula": "MgIn2F8", "space_group": "C2/m", "property": "effective masses", "method": {"name": "r²SCAN without spin–orbit coupling or phonons, as the bare bands' conductivity masses, averaged over each edge's carriers at 300 K", "program": "The DFT code and BoltzTraP2 26.3.1", "known_error": "We have no test on bands as narrow as its holes', whose masses depend strongly on the functional, and whose real carriers often hop as small polarons, while in our tests the electrons' masses of 12 semiconductors were 8% off HSE06's."}, "notes": ["A carrier's mass is the harmonic mean over directions.", "The distance to the next band is the least at one k-point, among the states within 0.1 eV of the edge.", "Coordinates of k are in the reciprocal axes of the conventional cell.", "The remaining notes are on the crystal's structure and ground state.", "The gap of a halide in r²SCAN is typically 25 to 35% too narrow, by our tests."], "structure": {"cell": {"a": 8.786, "b": 6.647, "c": 4.844, "beta": 106.1}, "sites": [["Mg", "2a", 0, 0, 0], ["In", "4i", 0.3212, 0, 0.5779], ["F", "4i", 0.1472, 0, 0.7768], ["F", "4i", 0.4294, 0, 0.2357], ["F", "8j", 0.1439, 0.1943, 0.2746]], "relaxed_in": "r²SCAN", "starting_structure": "a calculated one from the Alexandria database"}, "values": {"electron_mass_mₑ": 0.52, "electron_masses_by_direction_mₑ": {"at 4° from [10−1]": 0.49, "along b": 0.5, "at 21° from the normal to the ab plane": 0.57}, "electron_density_of_states_mass_mₑ": 0.51, "effective_density_of_conduction_states_at_300_K_per_cm3": 9.2e+18, "conduction_bottom_at": "Γ", "distance_to_the_next_conduction_band_eV": 3.34, "hole_mass_mₑ": 5.7, "hole_masses_by_direction_mₑ": {"at 3° from c": 3.2, "at 3° from the normal to the bc plane": 8.1, "along b": 10}, "hole_density_of_states_mass_mₑ": 7.8, "effective_density_of_valence_states_at_300_K_per_cm3": 5.5e+20, "valence_top_at": "zone-boundary point k = (0, 0, 0.5)", "distance_to_the_next_valence_band_eV": 0.04}, "ground_state": {"method": "r²SCAN", "program": "dft", "energy_above_hull_meV_per_atom": 22, "magnetic_order": "none"}, "run_times": {"this_property": ["r²SCAN single point with band energies (11 atoms, 64 k-points, bands at 116 k-points): 15 s on 4 vCPUs (AMD EPYC).", "r²SCAN single point with band energies, 4 runs (11 atoms, 64 k-points): from 8 s (bands at 320 k-points) to 11 s (bands at 226 k-points) on 16 vCPUs (AMD EPYC), summing to 39 s.", "BoltzTraP2, band interpolation and Boltzmann transport (11 atoms, 5 bands, 600 irreducible k-points): 12 s on 4 vCPUs (AMD EPYC).", "Together these used 12 vCPU-minutes."]}}